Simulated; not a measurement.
{"material": "Hf0.5Zr0.5O2 with Er on 6.25% of the cation sites and compensating vacancies on 1.56% of the O sites, as a (001) film at +2% biaxial strain", "wanted": "its permittivity, stiffness and piezoelectric constants", "series": ["Hf0.5Zr0.5O2 with 2 X on cation sites and 1 anion vacancy, in a cell of 32 formula units, as a (001) film at +2% strain: the element X changes", "Hf0.5Zr0.5O2 with 2 Er on cation sites and 1 anion vacancy, in a cell of 32 formula units, as a (001) film: the strain changes", "Fluorite oxides with 2 Er on cation sites and 1 anion vacancy, in a cell of 32 formula units, as a (001) film at +2% strain: the host changes"], "method": "Plane-wave PAW DFT in our DFT code, at 0 K, in a neutral periodic cell of 32 formula units, Hf15Zr15Er2O63, with a smooth cutoff centred at 570 eV (510 in HSE06). Structures were searched with the learned potential PET-MAD, and relaxed on the forces of r²SCAN+rVV10. The cations are in one fixed quasi-random arrangement. Vacancies and guest anions are on the lowest sites that a search of each stress-free phase found. The search for the tetragonal phase leans against forms in which Hf and Zr lose their eighth bond, so such a form can lie lower. The film is a bulk cell with no surfaces, whose plane is held at this strain from the same composition's stress-free polar phase (positive is tensile). It can stretch and shear out of that plane. The other phases are clamped to that plane, each in the lowest of the orientations that fit it best. One that wasn't found may last in an orientation that fits less well. The 4f shell of Er is held in the core. Values in r²SCAN, PBEsol and LDA are each relaxed again in that functional, on its own lattice. Gaps are between the last filled and the first empty level on four k-points that include Γ, after a search for lower electronic states, and HSE06's are on the r²SCAN+rVV10 structures. Optical permittivities and Born charges are by perturbation theory, on k-points that our DFT code refines. The ions' harmonic response, the stiffness and the Berry phases are by finite differences on the k-point (¼, ¼, ¼).", "definitions": "Permittivities are relative and at fixed strain, stiffnesses are at fixed field, and piezoelectric constants are the proper ones. All are those of one domain, with no part from moving walls, hopping defects or a change of phase. Axes 1, 2 and 3 are x, y and z, which lie along or near each cell's a, b and c. In the polar phase a is the long axis, and c points along the polarisation as counted from the fluorite structure. The tetragonal phase has a cell like the fluorite's, and its fourfold axis is that of its largest shift, which is usually a. d33f is along the normal of the film, with the plane across it clamped. A mean is a third of the trace. Stiffnesses are the slopes of the stress in the strained state, and C13 is that of σ3. The effective polar frequency is that at which one vibration with all the Born charges' strength would give the ions' part of the permittivity. The shifts are means along axis 3, for a field or a strain along it, and linearity is tested only there. Coordinations are Hoppe's effective ones.", "known_errors": ["Mean errors of r²SCAN+rVV10 against measurements at room temperature, with marks that were set beforehand: monoclinic and polar fluorites' static permittivity, 17% on 4 values (mark 25%); bulk yttria-stabilised zirconia's static permittivity, 21% on 4 values (mark 20%) and 44% on 1 change with doping, which misses; doped tetragonal and cubic films' static permittivity, 41% on 6 values (mark 25%), which misses; yttria-stabilised zirconia's optical permittivity, 9% on 1 value (mark 10%).", "For HfO2 and its alloys alone, the sizes were off by these amounts: static permittivity −31 to +145% (8 values).", "For ZrO2 and its alloys alone, the sizes were off by these amounts: static permittivity −11 to +27% (6 values); optical permittivity +9% (1 value).", "Laboratories differ by up to about half on these permittivities. Stiffnesses, piezoelectric constants, strained films and uncompensated vacancies weren't checked against measurements.", "Against denser k-meshes, in one or two doped cells, the semilocal permittivities, stiffnesses and e33 moved by 0.2% at most, and the shears' e by under 2%, but the one k-point splits tetragonal HfO2's two equal principal values by up to 6%.", "In 16 polar cells VASP, along our DFT code's patterns of shifts, differed on average by 2.9% in the ions' part of ε33, 3.7% in e33 and 0.6% in C33.", "In 3 doped hafnias, the standard deviation between two or three quasi-random arrangements was 0 to 2% in the monoclinic phase's mean static permittivity, 1 to 5% in the polar one's, 18 to 39% in the tetragonal one's and 7 to 43% in e33.", "In 5 doped zirconias, the standard deviation between two or three quasi-random arrangements was 0 to 1% in the monoclinic phase's mean static permittivity, 1 to 10% in the polar one's, 2 to 7% in the tetragonal one's and 3 to 32% in e33."], "doubts": ["Some of these results are doubtful; see the notes after them."], "phases": {"polar orthorhombic (Pca2₁)": {"mean_static_permittivity": {"r²SCAN+rVV10": 25.0, "r²SCAN": 26.1, "PBEsol": 26.5, "LDA": 24.6}, "static_permittivity_normal_to_the_film": {"r²SCAN+rVV10": 26.3, "r²SCAN": 27.5, "PBEsol": 27.2, "LDA": 25.1}, "static_permittivity_11_22_33": {"r²SCAN+rVV10": [21.1, 27.8, 26.3], "r²SCAN": [21.4, 29.4, 27.5], "PBEsol": [22.5, 29.9, 27.2], "LDA": [21.3, 27.3, 25.1]}, "mean_optical_permittivity": {"r²SCAN+rVV10": 4.82, "r²SCAN": 4.78, "PBEsol": 5.24, "LDA": 5.25}, "e33_C_per_m2": {"r²SCAN+rVV10": -1.97, "r²SCAN": -1.91, "PBEsol": -1.89, "LDA": -1.99}, "e31_C_per_m2": {"r²SCAN+rVV10": -2.58, "r²SCAN": -3.1, "PBEsol": -2.52, "LDA": -1.88}, "e32_C_per_m2": {"r²SCAN+rVV10": -1.84, "r²SCAN": -1.95, "PBEsol": -1.78, "LDA": -1.61}, "e15_C_per_m2": {"r²SCAN+rVV10": -0.48, "r²SCAN": -0.59, "PBEsol": -0.5, "LDA": -0.36}, "e24_C_per_m2": {"r²SCAN+rVV10": 0.47, "r²SCAN": 0.42, "PBEsol": 0.51, "LDA": 0.56}, "d33f_pm_per_V": {"r²SCAN+rVV10": -5.73, "r²SCAN": -5.55, "PBEsol": -5.71, "LDA": -5.83}, "C11_C22_C33_GPa": {"r²SCAN+rVV10": [263, 360, 347], "r²SCAN": [217, 353, 348], "PBEsol": [255, 345, 334], "LDA": [314, 368, 344]}, "C23_C13_C12_GPa": {"r²SCAN+rVV10": [109, 78, 83], "r²SCAN": [106, 63, 64], "PBEsol": [107, 79, 83], "LDA": [116, 101, 110]}, "C44_C55_C66_GPa": {"r²SCAN+rVV10": [82, 65, 98], "r²SCAN": [79, 54, 90], "PBEsol": [76, 61, 92], "LDA": [82, 74, 104]}, "gap_eV": {"r²SCAN+rVV10": 3.76, "r²SCAN": 3.85, "PBEsol": 3.38, "LDA": 3.33, "HSE06": 4.88}, "lattice_constants_A": {"r²SCAN+rVV10": [5.366, 5.156, 5.03], "r²SCAN": [5.382, 5.167, 5.049], "PBEsol": [5.357, 5.15, 5.021], "LDA": [5.31, 5.111, 4.973]}, "what_explains_them_in_r²SCAN+rVV10": {"angles_deg": [89.7, 90.0, 90.0], "volume_per_cation_site_A3": 34.79, "density_g_per_cm3": 8.037, "by_element": {"Er": {"coordination": 6.3, "bond_A": 2.266, "bader_charge_e": 2.21, "mean_born_charge_e": 3.91, "shift_against_O_pm_per_MV_per_cm": 1.06, "shift_against_O_pm_per_percent_of_strain": -1.98}, "Hf": {"coordination": 6.6, "bond_A": 2.143, "bader_charge_e": 2.73, "mean_born_charge_e": 5.21, "shift_against_O_pm_per_MV_per_cm": 0.88, "shift_against_O_pm_per_percent_of_strain": -1.32}, "Zr": {"coordination": 6.5, "bond_A": 2.152, "bader_charge_e": 2.69, "mean_born_charge_e": 5.28, "shift_against_O_pm_per_MV_per_cm": 0.96, "shift_against_O_pm_per_percent_of_strain": -1.34}, "O": {"coordination": 3.3, "bond_A": 2.152, "bader_charge_e": -1.36, "mean_born_charge_e": -2.62}}, "mean_stress_in_the_plane_GPa": 8.1, "anions'_mean_polar_shift_A": 0.253, "vacancies'_and_guest_anions'_sites": [{"what": "anion vacancy", "bonded_sites": ["Er", "Hf", "Zr"], "nearest_dopant_A": 2.1}], "effective_polar_frequency_per_cm": 282, "ions'_part_of_the_permittivity_33": {"linear": 21.5, "between fields of ±1 MV/cm": 21.5}, "with_the_ions_clamped": {"e33_C_per_m2": 0.55, "C33_GPa": 410}, "ions'_part_of_e33_C_per_m2": {"linear": -2.53, "between strains of ±0.5%": -2.53}}}, "tetragonal (P4₂/nmc)": {"orientation": "It has its fourfold axis in the film's plane.", "mean_static_permittivity": {"r²SCAN+rVV10": 17.6}, "static_permittivity_normal_to_the_film": {"r²SCAN+rVV10": 19.3}, "static_permittivity's_principal_values": {"r²SCAN+rVV10": [14.0, 18.9, 19.9]}, "mean_optical_permittivity": {"r²SCAN+rVV10": 4.6}, "gap_eV": {"r²SCAN+rVV10": 4.5, "HSE06": 5.63}, "lattice_constants_A": {"r²SCAN+rVV10": [5.366, 5.156, 5.15]}, "share_of_Hf_and_Zr_with_eight_bonds_of_those_that_vacancies_allow": {"r²SCAN+rVV10": 0.0}, "no_value": {"r²SCAN": "It distorted past our own limits for counting it as that phase. It ended 0.42 Å rms from the pure tetragonal phase, with 8 atoms over 0.7 Å from its sites, and 27% of the way to the antipolar phase.", "PBEsol": "It distorted past our own limits for counting it as that phase. It ended 0.43 Å rms from the pure tetragonal phase, with 8 atoms over 0.7 Å from its sites, and 28% of the way to the antipolar phase.", "LDA": "It distorted past our own limits for counting it as that phase. It ended 0.42 Å rms from the pure tetragonal phase, with 8 atoms over 0.7 Å from its sites, and 27% of the way to the antipolar phase."}, "what_explains_them_in_r²SCAN+rVV10": {"angles_deg": [90.1, 81.1, 90.0], "volume_per_cation_site_A3": 35.19, "density_g_per_cm3": 7.945, "by_element": {"Er": {"coordination": 6.7, "bond_A": 2.263, "bader_charge_e": 2.21, "mean_born_charge_e": 3.85, "shift_against_O_pm_per_MV_per_cm": 0.6}, "Hf": {"coordination": 6.4, "bond_A": 2.115, "bader_charge_e": 2.71, "mean_born_charge_e": 5.06, "shift_against_O_pm_per_MV_per_cm": 0.58}, "Zr": {"coordination": 6.4, "bond_A": 2.129, "bader_charge_e": 2.68, "mean_born_charge_e": 5.16, "shift_against_O_pm_per_MV_per_cm": 0.59}, "O": {"coordination": 3.3, "bond_A": 2.13, "bader_charge_e": -1.35, "mean_born_charge_e": -2.56}}, "mean_stress_in_the_plane_GPa": 0.1, "anions'_mean_tetragonal_shift_along_a_b_c_A": [0.39, 0.0, 0.01], "vacancies'_and_guest_anions'_sites": [{"what": "anion vacancy", "bonded_sites": ["Hf", "Zr", "Zr"], "nearest_dopant_A": 4.2}], "effective_polar_frequency_per_cm": 343, "ions'_part_of_the_permittivity_33": {"linear": 14.6, "between fields of ±1 MV/cm": 14.6}}}, "monoclinic (P2₁/c)": {"orientation": "It has its long axis (when stress-free) in the film's plane and its twofold axis in the film's plane.", "mean_static_permittivity": {"r²SCAN+rVV10": 18.0, "r²SCAN": 18.5, "PBEsol": 18.9, "LDA": 17.9}, "static_permittivity_normal_to_the_film": {"r²SCAN+rVV10": 20.2, "r²SCAN": 20.6, "PBEsol": 21.2, "LDA": 20.2}, "static_permittivity's_principal_values": {"r²SCAN+rVV10": [15.6, 18.3, 20.2], "r²SCAN": [16.0, 18.8, 20.7], "PBEsol": [16.3, 19.2, 21.3], "LDA": [15.4, 18.2, 20.2]}, "mean_optical_permittivity": {"r²SCAN+rVV10": 4.63, "r²SCAN": 4.61, "PBEsol": 5.02, "LDA": 5.03}, "gap_eV": {"r²SCAN+rVV10": 4.09, "r²SCAN": 4.17, "PBEsol": 3.66, "LDA": 3.59, "HSE06": 5.2}, "lattice_constants_A": {"r²SCAN+rVV10": [5.366, 5.156, 5.16], "r²SCAN": [5.382, 5.167, 5.173], "PBEsol": [5.357, 5.15, 5.157], "LDA": [5.31, 5.111, 5.115]}, "what_explains_them_in_r²SCAN+rVV10": {"angles_deg": [90.2, 99.5, 90.0], "volume_per_cation_site_A3": 35.2, "density_g_per_cm3": 7.944, "by_element": {"Er": {"coordination": 6.8, "bond_A": 2.259, "bader_charge_e": 2.21, "mean_born_charge_e": 3.87, "shift_against_O_pm_per_MV_per_cm": 0.53}, "Hf": {"coordination": 6.6, "bond_A": 2.122, "bader_charge_e": 2.72, "mean_born_charge_e": 5.14, "shift_against_O_pm_per_MV_per_cm": 0.59}, "Zr": {"coordination": 6.6, "bond_A": 2.136, "bader_charge_e": 2.68, "mean_born_charge_e": 5.23, "shift_against_O_pm_per_MV_per_cm": 0.62}, "O": {"coordination": 3.4, "bond_A": 2.136, "bader_charge_e": -1.36, "mean_born_charge_e": -2.59}}, "mean_stress_in_the_plane_GPa": 0.0, "vacancies'_and_guest_anions'_sites": [{"what": "anion vacancy", "bonded_sites": ["Hf", "Hf", "Zr"], "nearest_dopant_A": 3.6}], "effective_polar_frequency_per_cm": 345, "ions'_part_of_the_permittivity_33": {"linear": 15.4, "between fields of ±1 MV/cm": 15.4}}}}, "changes": {"from": "Hf0.5Zr0.5O2 with Er on 6.25% of the cation sites and compensating vacancies on 1.56% of the O sites, as a (001) film at 0% biaxial strain", "the polar phase's static permittivity normal to the film": {"r²SCAN+rVV10": 1.8, "r²SCAN": 2.3, "PBEsol": 1.9, "LDA": 1.1, "methods_agree_on_the_sign": "yes"}, "the polar phase's e33, in C/m²": {"r²SCAN+rVV10": -0.57, "r²SCAN": -0.68, "PBEsol": -0.59, "LDA": -0.5, "methods_agree_on_the_sign": "yes"}, "the polar phase's d33 with its plane clamped, in pm/V": {"r²SCAN+rVV10": -2.02, "r²SCAN": -2.31, "PBEsol": -2.13, "LDA": -1.88, "methods_agree_on_the_sign": "yes"}, "the tetragonal phase's static permittivity normal to the film, with its fourfold axis in the film's plane": {"r²SCAN+rVV10": -24.5, "methods_agree_on_the_sign": "only one method", "note": "In at least one method the other case's tetragonal cell is far from its pure phase."}}, "r²SCAN+rVV10_structure_of_the_polar_phase": {"cell_A": [[10.732, 0.0, 0.0], [0.0, 10.311, 0.0], [-0.006, 0.059, 10.06]], "fractional_positions": {"Er": "0.9885 0.9949 0.9986; 0.7679 0.4825 0.7423", "Hf": "0.9854 0.9910 0.5010; 0.0188 0.7571 0.2496; 0.9839 0.4930 0.4962; 0.0155 0.2570 0.7505; 0.7355 0.7582 0.4995; 0.7335 0.2553 0.4973; 0.4985 0.7631 0.7420; 0.5140 0.7571 0.2494; 0.4861 0.4915 0.0031; 0.4871 0.4893 0.5041; 0.5156 0.2561 0.7510; 0.2658 0.9919 0.2477; 0.2352 0.7562 0.9994; 0.2333 0.7573 0.4982; 0.2333 0.2603 0.0031", "Zr": "0.0167 0.7543 0.7490; 0.9863 0.4920 0.9999; 0.0165 0.2585 0.2496; 0.7671 0.9916 0.7462; 0.7671 0.9958 0.2561; 0.7412 0.7685 0.0198; 0.7640 0.4934 0.2496; 0.7355 0.2568 0.0011; 0.4845 0.9926 0.9977; 0.4838 0.9947 0.4977; 0.5139 0.2581 0.2496; 0.2592 0.9935 0.7503; 0.2662 0.4891 0.7499; 0.2669 0.4936 0.2519; 0.2333 0.2557 0.4997", "O": "0.8536 0.8515 0.8738; 0.8883 0.8567 0.6255; 0.8633 0.8591 0.3797; 0.8825 0.8524 0.1338; 0.9307 0.5957 0.8256; 0.8261 0.5967 0.5613; 0.9355 0.5911 0.3165; 0.8137 0.5906 0.0643; 0.8710 0.3454 0.8774; 0.8897 0.3541 0.6209; 0.8592 0.3601 0.3757; 0.8881 0.3636 0.1276; 0.9291 0.0903 0.8063; 0.8144 0.0871 0.5644; 0.9344 0.0925 0.3241; 0.8135 0.0965 0.0808; 0.6090 0.8572 0.8785; 0.6334 0.8862 0.6278; 0.6095 0.8870 0.3779; 0.6359 0.8978 0.1298; 0.5830 0.6441 0.5974; 0.6836 0.6607 0.3236; 0.5736 0.6543 0.0762; 0.6102 0.3892 0.8765; 0.6318 0.3784 0.6200; 0.6118 0.3930 0.3743; 0.6370 0.3901 0.1254; 0.6773 0.1493 0.8270; 0.5673 0.1524 0.5750; 0.6793 0.1579 0.3252; 0.5637 0.1578 0.0725; 0.3587 0.8577 0.8714; 0.3822 0.8586 0.6195; 0.3596 0.8573 0.3711; 0.3905 0.8577 0.1219; 0.4458 0.5945 0.8288; 0.3271 0.5978 0.5779; 0.4361 0.5954 0.3302; 0.3231 0.5945 0.0757; 0.3638 0.3583 0.8763; 0.3889 0.3579 0.6268; 0.3637 0.3609 0.3780; 0.3865 0.3585 0.1262; 0.4323 0.0879 0.8191; 0.3165 0.0924 0.5726; 0.4316 0.0916 0.3213; 0.3177 0.0909 0.0706; 0.1167 0.8819 0.8703; 0.1370 0.8906 0.6212; 0.1111 0.8910 0.3749; 0.1441 0.8853 0.1282; 0.1867 0.6511 0.8255; 0.0737 0.6534 0.5725; 0.1832 0.6570 0.3247; 0.0684 0.6591 0.0726; 0.1148 0.3900 0.8759; 0.1385 0.3904 0.6261; 0.1121 0.3909 0.3758; 0.1407 0.3982 0.1260; 0.1794 0.1556 0.8279; 0.0680 0.1556 0.5731; 0.1846 0.1563 0.3226; 0.0725 0.1704 0.0767"}}, "notes_on_the_results": {"doubts": ["In r²SCAN+rVV10 the tetragonal cell has distorted with the cell's own period, and only 0% of the Hf and Zr that could have eight bonds keep them. That can halve its permittivity."]}, "run_times": ["one phase's search with PET-MAD, and its r²SCAN+rVV10 relaxations in our DFT code, 6 runs (95 atoms): 651 to 2,450 s each on 8 vCPUs (AMD EPYC).", "one phase's r²SCAN+rVV10 relaxations in our DFT code as a clamped film, with starts and steps from PET-MAD, 3 runs (95 atoms): 152 to 628 s each on 8 vCPUs (Intel Xeon).", "r²SCAN+rVV10 relaxations and responses to fields and strains, for 3 phases, in our DFT code (95 atoms): 12,744 s on 16 vCPUs (Intel Xeon).", "the phases relaxed again in r²SCAN, in our DFT code, with steps from PET-MAD (95 atoms): 371 s on 8 vCPUs (Intel Xeon).", "r²SCAN relaxations and responses to fields and strains, for 3 phases, in our DFT code (95 atoms): 3,781 s on 16 vCPUs (AMD EPYC 9755).", "the phases relaxed again in PBEsol, in our DFT code, with steps from PET-MAD (95 atoms): 195 s on 8 vCPUs (Intel Xeon).", "PBEsol relaxations and responses to fields and strains, for 2 phases, in our DFT code (95 atoms): 1,323 s on 16 vCPUs (Intel Xeon).", "the phases relaxed again in LDA, in our DFT code, with steps from PET-MAD (95 atoms): 491 s on 8 vCPUs (Intel Xeon).", "LDA relaxations and responses to fields and strains, for 2 phases, in our DFT code (95 atoms): 1,792 s on 16 vCPUs (AMD EPYC 9755).", "HSE06 single points in our DFT code, with a search for lower electronic states (95 atoms): 30 s on one H100."]}